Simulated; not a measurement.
{"formula": "Nd2B8O15", "space_group": "P2/c", "property": "relaxed structure and formation energy", "method": {"name": "r²SCAN", "program": "our DFT code", "known_error": "On compounds of trivalent lanthanides with 4f in the core in our tests, it missed measured volumes by 1.5% and five formation enthalpies by 0.1 eV per atom on average. Its competing phases and elements may have used any of our builds. Put on one zero, their energies agreed within 0.13 meV per atom in nine of ten, but about one magnetic run in fifty ended in another state."}, "notes": ["A learned potential took the relaxation's first steps, and DFT finished it. No distortion of lower symmetry was looked for, except any that an order of spins or orbitals brings, so the crystal may be unstable against one.", "The hull is built from a list of measured and predicted phases of these elements, in the same method. Most of those were relaxed by a learned potential and then loosely by DFT, which in a few left the potential's cell as it was.", "A label such as B1 counts that element's sites, in the structure's order.", "The formation energy is relative to double hcp Nd, α-rhombohedral B and O₂ molecules.", "Our list of phases has no other structure of this formula, so none was compared.", "Nd is calculated as trivalent, with its 4f electrons held in the core, so their moment and levels are left out. Its PAW file is pslibrary's, regenerated with an added f projector that was set by agreement with VASP.", "Holding 4f in the core leaves false steps in formation energy from one lanthanide to the next. In our tests against measurement, and relative to La₂O₃, the sesquioxides in plain r²SCAN are bound too weakly by 0.4 eV for each Pr, 0.25 for Nd and 0.1 for Sm, and too strongly by up to 0.1 for Tb to Er and 0.2 for Tm. Gd's and Lu's, with 4f in the valence, are 0.15 and 0.2 too weak on that scale. The steps are smaller in alloys. The energy above the hull mostly cancels these steps. A frozen 4f shell overstates the lanthanides' contraction. In our r²SCAN tests against measured cells, insulators' volumes were typically 2% too large with Pr or Nd and 1 to 2% too small with Dy to Tm, against 0.5% too large with Y, La or Lu.", "The gap in r²SCAN is usually too narrow, but the 4f levels that are left out, above all Pr's and Tb's, can really lie inside a wide gap, and make the real one narrower still."], "values": {"formation_energy_eV_per_atom": -2.875, "energy_above_hull_meV_per_atom": 10, "band_gap_eV": 5.83, "gap_is_direct": true, "least_direct_gap_eV": 5.83, "density_g_per_cm3": 4.8, "volume_Å3_per_atom": 8.51, "magnetic_order_without_4f_moments": "none", "dimensions_of_bonding": 3, "is_polar": false, "nearest_neighbours_Å": {"B–O": 1.41, "Nd–O": 2.31}, "neighbours": {"Nd": "11 O at 2.31 to 2.91 Å [3 more O at 3.39 to 3.49 Å]", "B1, B2, B3 and B4": "4 O at 1.41 to 1.55 Å", "O1, O3 and O5": "2 B at 1.43 to 1.47 Å (119 to 133° apart) and 2 Nd at 2.61 to 2.91 Å", "O2": "1 B at 1.41 Å and 3 Nd (1 at 2.31, 1 at 2.47 and 1 at 2.59 Å)", "O4 and O7": "3 B at 1.50 to 1.55 Å", "O6": "2 B at 1.46 and 1.47 Å (128° apart) and 2 Nd at 2.56 and 2.88 Å", "O8": "2 B at 1.41 and 1.44 Å (127° apart) and 1 Nd at 2.53 Å"}, "shortest_distances_of_other_pairs_Å": {"Nd–B": 2.95, "Nd–Nd": 3.93}, "lowest_mixture_of_other_formulas": [{"formula": "NdB3O6", "space_group": "Pnma", "share_of_atoms": 0.8, "formation_energy_eV_per_atom": -2.97, "structure_is_from": "the Materials Project"}, {"formula": "B2O3", "space_group": "P3_121", "share_of_atoms": 0.2, "formation_energy_eV_per_atom": -2.544, "structure_is_from": "the Materials Project"}], "energy_above_that_mixture_meV_per_atom": 10}, "structure": {"cell": {"a": 9.115, "b": 4.199, "c": 12.467, "beta": 116.95}, "sites": [["Nd", "4g", 0.1417, 0.2391, 0.4476], ["B", "4g", 0.1059, 0.2854, 0.7037], ["B", "4g", 0.283, 0.2294, 0.234], ["B", "4g", 0.4057, 0.2844, 0.8734], ["B", "4g", 0.4126, 0.2078, 0.0852], ["O", "2e", 0, 0.8531, 0.25], ["O", "4g", 0.0253, 0.2433, 0.5777], ["O", "4g", 0.1397, 0.3774, 0.2358], ["O", "4g", 0.2768, 0.1206, 0.7628], ["O", "4g", 0.2853, 0.2749, 0.1213], ["O", "4g", 0.3372, 0.3108, 0.9587], ["O", "4g", 0.4279, 0.3761, 0.3389], ["O", "4g", 0.4413, 0.1302, 0.5883]], "relaxed_in": "r²SCAN", "before_relaxation": {"source": "a calculated one from the Materials Project", "space_group": "P2/c", "cell": {"a": 9.167, "b": 4.231, "c": 12.558, "beta": 116.92}, "sites": [["Nd", "4g", 0.1408, 0.2399, 0.4474], ["B", "4g", 0.1063, 0.2844, 0.704], ["B", "4g", 0.283, 0.2299, 0.2341], ["B", "4g", 0.4062, 0.2845, 0.8736], ["B", "4g", 0.4117, 0.2077, 0.0848], ["O", "2e", 0, 0.855, 0.25], ["O", "4g", 0.0256, 0.2423, 0.5776], ["O", "4g", 0.1395, 0.3784, 0.2359], ["O", "4g", 0.2772, 0.1202, 0.7628], ["O", "4g", 0.2844, 0.2757, 0.1209], ["O", "4g", 0.3366, 0.3115, 0.9586], ["O", "4g", 0.4284, 0.3763, 0.3389], ["O", "4g", 0.4404, 0.1299, 0.5877]]}}, "notes_on_the_results": {"notes": ["Through its 11 O, Nd shares faces with 3 Nd and 1 B, edges with 2 Nd and 3 B, and corners with 10 B. Through its 4 O, each B shares a face with 0 to 1 Nd, edges with 0 to 2 Nd, and corners with 0 to 4 Nd and 4 to 6 B (B–O–B 115 to 133°).", "The NdB₃O₆ in the mixture lies 11 meV per atom below a measured form, which is in space group C2/c (COD 7209453).", "The relaxed crystal is itself among the listed phases, one from the Materials Project, and the Materials Project or the COD lists a sample in its space group.", "No moments survive from a start with parallel spins.", "The band gap is direct, at the zone-boundary point k = (0.5, 0, 0). The valence bands are as high at Γ, to within 0.01 eV. Here k is in the reciprocal axes of the conventional cell."]}, "run_times": {"relaxation_and_ground_state": ["The learned potential PET-OMat, first guess at the structure, which DFT may not use (50 atoms): 16 s on 4 vCPUs (Intel Xeon).", "Our DFT code, r²SCAN single point, 2 runs (50 atoms): 14 s (24 k-points, spin-polarised) and 19 s (96 k-points) on 16 vCPUs (AMD EPYC).", "Our DFT code, r²SCAN relaxation (50 atoms, 24 k-points, 6 steps): 15 s on 16 vCPUs (AMD EPYC).", "Our DFT code, r²SCAN single point with band energies, 3 runs (50 atoms, 24 k-points): from 13 s (bands at 23 k-points) to 25 s (bands at 72 k-points) on 16 vCPUs (AMD EPYC), summing to 52 s.", "Together these used 28 vCPU-minutes."]}}